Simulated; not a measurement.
{"formula": "C15H15Br2Cu2N3O3", "space_group": "P-1", "property": "band gap", "method": {"name": "HSE06, without phonons or spin–orbit coupling, but for the values that name the coupling", "program": "dft", "known_error": "In our tests on 80 compounds of Cu or Ag, HSE06 missed the measured gap by 0.35 eV on average, and was usually too narrow."}, "notes": ["HSE06's band edges were sought on its k-mesh, at points where the ground state's bands lie at or near their edges, and where its own levels pointed to a narrower gap. So a place that symmetry doesn't fix is usually taken from those bands, and is only rough.", "Coordinates of k are in the reciprocal axes of the conventional cell.", "The remaining notes are on the crystal's structure and ground state.", "r²SCAN binds monovalent Cu in halides too weakly against divalent Cu and the metal, by 0.3 to 0.5 eV for each Cu atom in our tests against measurement. So it makes the real CuCl, CuBr and CuI unstable, and halides with less Cu too stable."], "values": {"band_gap_eV": 2.29, "gap_type": "direct", "valence_top_at": "near k = (0.28, 0, −0.39)", "conduction_bottom_at": "near k = (0.28, 0, −0.39)", "least_direct_gap_eV": 2.29, "band_gap_with_spin_orbit_eV": 2.28}, "structure": {"cell": {"a": 6.852, "b": 11.087, "c": 11.177, "alpha": 86.79, "beta": 78.51, "gamma": 78.49}, "sites": [["N", "2i", 0.1152, 0.4148, 0.234], ["N", "2i", 0.306, 0.8633, 0.863], ["N", "2i", 0.3907, 0.7865, 0.1754], ["H", "2i", 0.0182, 0.3443, 0.6007], ["H", "2i", 0.1328, 0.4388, 0.415], ["H", "2i", 0.0767, 0.9551, 0.6506], ["H", "2i", 0.0976, 0.8512, 0.2736], ["H", "2i", 0.115, 0.7158, 0.0282], ["H", "2i", 0.1011, 0.5937, 0.6036], ["H", "2i", 0.1435, 0.0392, 0.8307], ["H", "2i", 0.1938, 0.7745, 0.4652], ["H", "2i", 0.2272, 0.3816, 0.6517], ["H", "2i", 0.269, 0.9508, 0.2774], ["H", "2i", 0.3331, 0.3246, 0.015], ["H", "2i", 0.3422, 0.9335, 0.5872], ["H", "2i", 0.4062, 0.0141, 0.765], ["H", "2i", 0.4364, 0.8186, 0.4225], ["H", "2i", 0.47, 0.553, 0.6969], ["Cu", "2i", 0.2026, 0.2389, 0.225], ["Cu", "2i", 0.3954, 0.8577, 0.0158], ["C", "2i", -0.0175, 0.5419, 0.642], ["C", "2i", 0.0629, 0.4045, 0.6595], ["C", "2i", 0.1182, 0.5112, 0.164], ["C", "2i", 0.2008, 0.6347, 0.9794], ["C", "2i", 0.2136, 0.5187, 0.0359], ["C", "2i", 0.2292, 0.9221, 0.668], ["C", "2i", 0.2538, 0.8548, 0.2798], ["C", "2i", 0.2712, 0.9726, 0.7833], ["C", "2i", 0.2847, 0.7707, 0.8059], ["C", "2i", 0.295, 0.6462, 0.8582], ["C", "2i", 0.3181, 0.7838, 0.3899], ["C", "2i", 0.3219, 0.4148, 0.9709], ["C", "2i", 0.3972, 0.5429, 0.7913], ["C", "2i", 0.4139, 0.4266, 0.8489], ["C", "2i", 0.4626, 0.6798, 0.2184], ["O", "2i", 0.0294, 0.6205, 0.2154], ["O", "2i", 0.246, 0.7894, 0.6937], ["O", "2i", 0.41, 0.6619, 0.3402], ["Br", "2i", 0.242, 0.1551, 0.4233], ["Br", "2i", 0.2311, 0.101, 0.0662]], "relaxed_in": "r²SCAN+rVV10", "starting_structure": "a measured one from the Crystallography Open Database"}, "ground_state": {"method": "r²SCAN+rVV10", "program": "dft", "energy_above_hull_meV_per_atom": 257, "band_gap_eV": 1.21, "magnetic_order": "none"}, "notes_on_the_results": {"notes": ["The valence bands are as high at the zone-boundary point k = (0.5, 0, 0.5), to within 0.01 eV.", "The gap with spin–orbit coupling is HSE06's, less the 0.01 eV that the coupling takes from the gap in r²SCAN on this structure.", "The remaining notes are on the crystal's structure and ground state.", "Its volume ends 6% smaller than in the measured structure from which it began. The calculation leaves out thermal and zero-point expansion."]}, "run_times": {"this_property": ["HSE06 single point with band energies (80 atoms, 12 k-points, bands at 8 k-points): 57 s on 32 vCPUs (AMD EPYC).", "r²SCAN single point, 2 runs (80 atoms): 10 s (12 k-points) and 28 s (60 k-points) on 16 vCPUs (AMD EPYC).", "r²SCAN single point with band energies, 2 runs (80 atoms, 12 k-points): 19 s (bands at 23 k-points) and 39 s (bands at 64 k-points) on 16 vCPUs (AMD EPYC).", "r²SCAN+SOC single point with band energies (80 atoms, 12 k-points, with a search for the band edges over many further k-points): 45 s on 16 vCPUs (AMD EPYC).", "Together these used 68 vCPU-minutes.", "Of these, the runs added for a study of the band edges with spin–orbit coupling (methods run: r²SCAN, r²SCAN+SOC) used 38 vCPU-minutes.", "A calculation may also rest on runs that weren't added for it."]}}